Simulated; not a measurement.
{"formula": "LiLa2RuO6", "space_group": "P2_1/c", "property": "band gap", "method": {"name": "HSE06, without phonons or spin–orbit coupling", "program": "dft", "known_error": "In our one test on a magnet of a 4d or 5d metal HSE06's gap was about 2 eV wider than the measured one, and in 44 magnetic insulators of 3d metals it missed by 0.7 eV on average."}, "notes": ["Whether the gap is direct is judged in the zone of the magnetic cell, which is twice as large as the crystal's primitive cell and folds its bands.", "Excitations within a partly filled d shell can absorb light far below this gap.", "The remaining notes are on the crystal's structure and ground state.", "r²SCAN can choose the wrong magnetic order, or give one to a crystal that really has none."], "caution": "The crystal's structure or ground state is in some doubt; see the notes after the results.", "structure": {"cell": {"a": 5.548, "b": 5.648, "c": 9.599, "beta": 125.25}, "sites": [["Li", "2a", 0, 0, 0], ["La", "4e", 0.2404, 0.047, 0.7489], ["Ru", "2d", 0.5, 0, 0.5], ["O", "4e", 0.1769, 0.1981, 0.4589], ["O", "4e", 0.2604, 0.7184, 0.4565], ["O", "4e", 0.338, 0.0195, 0.2582]], "relaxed_in": "r²SCAN", "starting_structure": "a measured one from the Crystallography Open Database"}, "values": {"band_gap_eV": 2.55, "gap_type": "direct", "least_direct_gap_eV": 2.55}, "ground_state": {"method": "r²SCAN", "program": "dft", "energy_above_hull_meV_per_atom": 0, "band_gap_eV": 1.28, "magnetic_order": "antiferromagnetic"}, "notes_on_the_results": {"notes": ["The remaining notes are on the crystal's structure and ground state.", "The ground state leaves out spin–orbit coupling, which is strong on Ru, and can change or remove the moments, and with them the order and any gap."]}, "run_times": {"this_property": ["HSE06 single point (40 atoms, 16 k-points, spin-polarised): 30 s on 32 vCPUs (AMD EPYC)."]}}